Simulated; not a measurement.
{"step": "Si• + H₂O → Si–OH + H", "site": "a dangling bond on Si, backed by three Si", "place": "0.6 Å into the Si from interface 4, the lower (001) face of Si under SiO₂", "stack": "HfO₂/SiO₂ on Si(001)", "series": ["a molecule that passivates one dangling bond and frees an H atom (at H116, a dangling bond on Si, backed by three Si) in a stack of HfO₂/SiO₂ on Si(001), by the molecule", "the step X• + H₂O → X–OH + H (X is the site's own atom), at the dangling bonds in a stack of HfO₂/SiO₂ on Si(001)", "X• + H₂O → X–OH + H (X is the site's own atom), at the dangling bond that H116 leaves in a stack of HfO₂/SiO₂ on Si(001), and in stacks of the same bonding, by the channel's share of Ge"], "model": "The clean cell has 289 atoms and is 10.9 × 10.9 Å in the plane. It repeats 16 Å of Si, 6 Å of amorphous SiO₂, 10 Å of amorphous HfO₂ and 6 Å of amorphous SiO₂, with no vacuum. The cell is a periodic stack of 16 Å of Si(001), at its own r²SCAN lattice in the plane, and 10 Å of amorphous HfO₂, of about 9.5 g/cm³, with 6 Å of amorphous SiO₂ between them on each side. The channel's two faces have 24 Si–O and 4 Si–H bonds, and 2 Si–Si between their own atoms. The film has just enough oxygen to close every shell. The learned potentials NEP89 and PET-MAD melted the film and cooled it over about 160 ps, with restraints that kept the faces' chosen bonds, the layers and a small dipole, and kept it from crystallising. It was chosen from several such quenches for a clean gap and a weak field in the channel, in r²SCAN. r²SCAN made and undid 24 defects in it, to let it settle, and relaxed its atoms and its period. A real interface has many local structures, and this is only one model.", "method": "Plane-wave PAW DFT in our DFT code, with waves that fade out about a cutoff of 510 eV and end at 561, the one k-point (¼, ¼, ¼) and 0.01 eV of Gaussian smearing. A model of springs sketched routes for this step, with its possible partners and the sides from which they meet. A learned potential followed those, and proposed 4 routes. The meta-GGA r²SCAN took a single point at each one's top, and relaxed the ends of each, with all atoms free in a fixed lattice. It ran a climbing-image nudged elastic band of five inner images on 2 of them, and the one with about the lowest top is given, with a preference for the named bonds and for low ends. The screened hybrid HSE06 then relaxed that route's ends and band again. The values in the double range-separated hybrid HISS and the long-range corrected hybrid LC-ωPBE are single points on HSE06's structures. The values in r²SCAN+rVV10 and the GGA RPBE are single points on r²SCAN's structures. The periodic images of each stage's fitted dipole are removed by this study's own model of layered dielectrics. Every functional's start, top and end were solved with a search for lower electronic states. This is one step at one site of one model, and another mechanism can be lower. The energies have no vibrations, tunnelling or temperature.", "known_errors": "Against 10 measured activation energies of H₂'s reaction with dangling bonds and of the H's loss, with zero-point terms, HSE06 was 0.35 eV off on average (16% of their size). That missed our marks, but beat predicting no change between like cases. The others' mean misses were: HISS 0.36 eV (17%), r²SCAN 0.39 eV (18%). At the Si and Ge of a channel, its barriers counted from H₂ in the gas were on average 0.33 eV too low (21%), and its energies to free an H atom 0.48 eV too high (18%). Some of the measured barriers count from H₂ dissolved in the oxide, which could move that first error by 0.1 eV (6%) either way. Those are all in Si, SiGe, SiC or SiO₂, and no other material's, passivant's or step's energy was checked. In 162 cases drawn at random, a wider search from another seed found a top over 0.1 eV lower in r²SCAN for 11, by up to 1.05 eV (65% of its barrier). In 124 cases, VASP's r²SCAN barrier on the same structures differed by 0.01 eV on average (0.9%). A site alone was relaxed once from the clean stack's structure, with no search for lower forms. ", "notes": ["In HSE06 and r²SCAN the H that is given off ends bonded to Si9, and not as a free atom."], "conventions": "The reaction energy is the end's less the start's. Each is this route's own local minimum, with the reactants or the products side by side, and their lowest form can lie well under it. Atoms keep their numbers in the clean stack, but for added ones and the site's own H, which follow those, and z runs across the layers. Each near atom is given in one periodic image, so a bond may cross the cell's edge. An IAO charge is an atom's charge in our DFT code's intrinsic atomic orbitals.", "bonds_in_HSE06": {"broken": ["O290–H292"], "formed": ["Si6–O290", "Si9–H292"]}, "barrier_eV": {"HSE06": 1.21, "HISS": 1.36, "LC-ωPBE": 1.4, "r²SCAN": 1.13, "r²SCAN+rVV10": 1.13, "RPBE": 1.08}, "reverse_barrier_eV": {"HSE06": 0.88, "HISS": 1.03, "LC-ωPBE": 1.07, "r²SCAN": 0.88, "r²SCAN+rVV10": 0.87, "RPBE": 0.71}, "reaction_energy_eV": {"HSE06": 0.33, "HISS": 0.32, "LC-ωPBE": 0.33, "r²SCAN": 0.25, "r²SCAN+rVV10": 0.26, "RPBE": 0.37}, "eV over the neutral dangling bond alone and H₂O in the gas": {"start": {"HSE06": 0.14, "HISS": 0.11, "LC-ωPBE": 0.15, "r²SCAN": -0.07, "r²SCAN+rVV10": -0.3, "RPBE": 0.56}, "top": {"HSE06": 1.35, "HISS": 1.47, "LC-ωPBE": 1.55, "r²SCAN": 1.06, "r²SCAN+rVV10": 0.84, "RPBE": 1.64}, "end": {"HSE06": 0.47, "HISS": 0.44, "LC-ωPBE": 0.48, "r²SCAN": 0.18, "r²SCAN+rVV10": -0.04, "RPBE": 0.93}}, "agreement_of_the_functionals": {"spread_of_the_barrier": "0.32 eV, or 26% of HSE06's barrier", "all_give_the_reaction_energy_one_sign": true}, "paths": {"HSE06": {"distance_along_it_angstrom": [0.0, 0.45, 1.2, 1.79, 2.45, 3.15, 3.88], "uncorrected_energy_eV": [0.0, 0.03, 0.19, 0.41, 1.2, 0.47, 0.32], "lengths_angstrom": {"Si6–O290": [2.27, 2.16, 1.98, 1.95, 1.75, 1.65, 1.65], "Si9–H292": [3.53, 3.39, 2.95, 2.53, 1.84, 1.56, 1.58], "O290–H292": [0.97, 0.97, 0.97, 0.97, 1.3, 2.19, 2.48]}}, "r²SCAN": {"distance_along_it_angstrom": [0.0, 0.73, 1.16, 2.23, 2.74, 3.31, 3.85], "uncorrected_energy_eV": [0.0, 0.07, 0.19, 1.12, 0.54, 0.29, 0.24], "lengths_angstrom": {"Si6–O290": [2.25, 2.08, 2.02, 1.77, 1.66, 1.65, 1.66], "Si9–H292": [3.49, 3.18, 2.9, 1.87, 1.56, 1.57, 1.58], "O290–H292": [0.98, 0.97, 0.97, 1.3, 1.96, 2.4, 2.5]}}}, "hydrogen's_vibrations_in_r²SCAN": {"moving_atoms_with_all_others_held": ["H292"], "harmonic_modes_per_cm": {"start": [542, 1183, 3412], "top": ["1290i", 656, 873], "end": [405, 667, 1582]}, "zero_point_energy_to_add_eV": {"barrier": {"H": -0.224, "D": -0.158}, "reverse_barrier": {"H": -0.07, "D": -0.049}, "reaction_energy": {"H": -0.154, "D": -0.109}}}, "rates": {"about": "Estimates as (kT/h) exp(−barrier/kT), with any zero-point term above, and with no entropy or tunnelling. They are for atoms that already lie as at that end, so the supply of a reactant isn't in them. A barrier under 0.15 eV has none, nor has a path with no top between its ends, or an end that is held or that lies over a dip. The isotope ratio is from the harmonic partition functions of the modes above. An error of 0.1 eV is a factor of 18 at 125 °C, and of 6 at 400 °C.", "forward at 125 °C": {"log10_per_second": {"HSE06": 0.4, "HISS": -1.5, "LC-ωPBE": -2.0, "r²SCAN": 1.5, "r²SCAN+rVV10": 1.5, "RPBE": 2.1}, "spread_in_decades": 4.1, "rate_over_that_with_D_for_every_moving_H": 6.7}, "forward at 400 °C": {"log10_per_second": {"HSE06": 5.8, "HISS": 4.6, "LC-ωPBE": 4.3, "r²SCAN": 6.4, "r²SCAN+rVV10": 6.4, "RPBE": 6.7}, "spread_in_decades": 2.4, "rate_over_that_with_D_for_every_moving_H": 3.0}, "reverse at 125 °C": {"log10_per_second": {"HSE06": 2.7, "HISS": 0.8, "LC-ωPBE": 0.3, "r²SCAN": 2.7, "r²SCAN+rVV10": 2.8, "RPBE": 4.8}, "spread_in_decades": 4.5, "rate_over_that_with_D_for_every_moving_H": 2.0}, "reverse at 400 °C": {"log10_per_second": {"HSE06": 7.1, "HISS": 6.0, "LC-ωPBE": 5.7, "r²SCAN": 7.1, "r²SCAN+rVV10": 7.2, "RPBE": 8.4}, "spread_in_decades": 2.7, "rate_over_that_with_D_for_every_moving_H": 1.7}}, "electrons_in_HSE06": {"gap of Si, eV": 1.13, "start": {"iao_charges": {"O290": -0.73, "H291": 0.39, "H292": 0.39, "Si6": 0.06}, "hirshfeld_spins": {"Si6": 0.44, "Si5": 0.1}, "localised orbitals over the valence edge of Si": [{"eV": 0.34, "spin": "up", "filling": 1.0, "largest_shares": {"Si6": 0.37, "Si5": 0.11}}]}, "top": {"iao_charges": {"O290": -0.72, "H291": 0.41, "H292": 0.2, "Si6": 0.36}, "hirshfeld_spins": {"Si6": 0.19, "H292": 0.11, "Si9": 0.08, "O290": 0.06}, "localised orbitals over the valence edge of Si": [{"eV": 0.6, "spin": "up", "filling": 1.0, "largest_shares": {"Si6": 0.17, "H292": 0.13, "Si22": 0.06, "Si9": 0.06}}]}, "end": {"iao_charges": {"O290": -0.79, "H291": 0.41, "H292": -0.11, "Si6": 0.54}, "hirshfeld_spins": {"Si6": 0.19, "Si22": 0.14, "H292": 0.13, "Si9": 0.12}, "localised orbitals over the valence edge of Si": [{"eV": 0.04, "spin": "up", "filling": 1.0, "largest_shares": {"Si6": 0.15, "Si22": 0.13, "H292": 0.12, "Si9": 0.09}}, {"eV": 1.0, "spin": "down", "filling": 0.0, "largest_shares": {"Si6": 0.16, "H292": 0.12, "Si22": 0.12, "Si9": 0.08}}]}}, "ends_in_HSE06": {"start": [{"atom": "O290", "bonds_angstrom": {"H291": 0.967, "H292": 0.972}, "bond_angles_degrees": [104.9]}, {"atom": "H291", "bonds_angstrom": {"O290": 0.967}}, {"atom": "H292", "bonds_angstrom": {"O290": 0.972}}, {"atom": "Si6", "bonds_angstrom": {"Si16": 2.32, "Si9": 2.325, "Si5": 2.416}, "bond_angles_degrees": [106.7, 107.2, 108.5]}], "end": [{"atom": "O290", "bonds_angstrom": {"H291": 0.962, "Si6": 1.653}, "bond_angles_degrees": [115.1]}, {"atom": "H291", "bonds_angstrom": {"O290": 0.962}}, {"atom": "H292", "bonds_angstrom": {"Si9": 1.582}}, {"atom": "Si6", "bonds_angstrom": {"O290": 1.653, "Si16": 2.321, "Si5": 2.403, "Si9": 2.445}, "bond_angles_degrees": [103.5, 104.4, 110.7, 110.9, 112.2, 114.5]}]}, "near_atoms_in_HSE06_angstrom": {"start": {"H292": [0.37, 1.37, -0.97], "O290": [-0.57, 1.25, -0.76], "Si9": [-0.01, -1.12, 1.5], "H291": [-1.05, 1.63, -1.51], "Si6": [-1.83, -0.32, 0.29], "Si1": [1.51, -2.16, 0.1], "O111": [0.72, -2.3, -1.36], "O109": [2.74, -1.14, -0.18], "Si17": [1.45, 0.28, 2.72], "O113": [1.76, 2.45, -1.38], "Si243": [0.78, -1.58, -2.8], "O276": [-0.57, -0.64, -3.12], "Si16": [-2.69, 1.49, 1.47], "Si12": [2.94, 1.59, 1.39], "Si3": [1.96, 3.23, 0.06], "Si22": [-1.21, -2.58, 2.84], "Si5": [-3.48, -2.08, 0.27], "O213": [-2.4, 1.4, -2.9], "Si131": [-2.08, -0.08, -3.5], "O180": [-0.18, 3.51, -2.56], "Si203": [1.34, 3.03, -2.85], "O157": [1.31, 1.76, -3.84], "O161": [-3.3, -0.98, -3.01], "Si21": [-4.08, 0.22, 2.83], "O108": [-2.64, 4.22, -0.13], "O117": [-4.22, 2.52, -1.29], "Si257": [-3.57, 2.56, -2.77], "Si154": [-1.29, 4.65, -2.91], "O177": [-2.76, 3.94, -3.02]}, "top, those over 0.1 Å from the start": {"H292": [0.0, 0.0, 0.0], "O290": [-0.92, 0.35, -0.85], "Si9": [0.06, -1.03, 1.53], "H291": [-1.02, 1.24, -1.2], "Si6": [-1.95, -0.22, 0.45], "O276": [-0.56, -0.67, -3.27], "Si16": [-2.76, 1.61, 1.55]}, "end, those over 0.1 Å from the start": {"H292": [0.16, 0.41, 0.62], "O290": [-1.51, 0.15, -1.19], "Si9": [0.09, -0.92, 1.46], "H291": [-0.98, 0.95, -1.23], "Si6": [-1.99, -0.3, 0.33], "O111": [0.67, -2.19, -1.38], "Si17": [1.57, 0.29, 2.83], "O276": [-0.52, -0.64, -3.36], "O213": [-2.46, 1.46, -3.15]}}, "other_routes_in_r²SCAN": ["Its top lies 0.06 eV over the given one's."], "run_times": ["r²SCAN relaxation in our DFT code (289 atoms): 156 s on 16 vCPUs (AMD EPYC).", "r²SCAN single point with a search for lower states in our DFT code, 5 runs (288 to 291 atoms): 166 to 245 s each on 32 vCPUs (AMD EPYC).", "sketches of the reaction's routes from a model of springs: 3 s on 2 vCPUs (AMD EPYC).", "searches for saddles and their ends with a learned potential, and not DFT (291 atoms): 46 s on one shared H100.", "r²SCAN single point in our DFT code, 4 runs (291 atoms): 137 to 174 s each on 16 vCPUs (AMD EPYC).", "r²SCAN relaxation of a reaction's end in our DFT code, 9 runs (288 to 291 atoms): 280 to 373 s each on 16 vCPUs (AMD EPYC).", "r²SCAN elastic band in our DFT code, 2 runs (291 atoms): 2,091 to 2,205 s each on 32 vCPUs (AMD EPYC).", "HSE06 relaxation in our DFT code (289 atoms): 481 s on 32 vCPUs (AMD EPYC).", "HSE06 single point with a search for lower states in our DFT code, 2 runs (289 to 291 atoms): 72 to 74 s each on one H100.", "HSE06 relaxation of a reaction's end in our DFT code (291 atoms): 724 s on 32 vCPUs (AMD EPYC).", "HSE06 relaxation of a reaction's end in our DFT code, 2 runs (288 to 291 atoms): 40 to 42 s each on one H200.", "HSE06 elastic band in our DFT code (291 atoms): 17,979 s on 60 vCPUs (Intel Xeon).", "HSE06 single point with a search for lower states in our DFT code, 3 runs (288 to 291 atoms): 57 to 70 s each on one H200.", "HISS single point with a search for lower states in our DFT code, 5 runs (288 to 291 atoms): 78 to 100 s each on one H200.", "RPBE single point with a search for lower states in our DFT code, 5 runs (288 to 291 atoms): 114 to 171 s each on 32 vCPUs (AMD EPYC).", "r²SCAN+rVV10 single point with a search for lower states in our DFT code, 5 runs (288 to 291 atoms): 104 to 215 s each on 32 vCPUs (AMD EPYC).", "LC-ωPBE single point with a search for lower states in our DFT code, 5 runs (288 to 291 atoms): 145 to 173 s each on one H200.", "r²SCAN displacements of hydrogen in our DFT code, 3 runs (291 atoms): 469 to 551 s each on 16 vCPUs (AMD EPYC)."]}